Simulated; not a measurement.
{"formula": "TmRhIn", "space_group": "P-62m", "property": "electric field gradients and quadrupole couplings", "method": {"name": "r²SCAN", "program": "our DFT code", "known_error": "In our tests on 74 crystals, 83 quadrupole couplings of various elements lay typically 10% from the measured ones, and within 25% four times in five, though small ones can be far off."}, "notes": ["The gradients are for atoms at rest. Vzz is the tensor's principal value of largest size. A coupling is the size of eQVzz/h, for the isotope's tabulated quadrupole moment Q (Stone, IAEA, INDC(NDS)-0833, 2021). A site's number counts its element's sites in the structure's order.", "Spin–orbit coupling is left out, which can move the gradients at and beside In. In our tests it moved some heavy elements' by next to nothing, and Bi's in Bi₂Se₃ by over half.", "In our tests on five metals of lanthanides with 4f in the core, each relaxed in both codes, our DFT code's and VASP's gradients at atoms other than the lanthanide and Pt differed by up to a quarter, and small ones and their asymmetries by more.", "Any hyperfine field from the 4f moments of Tm is left out.", "The remaining notes are on the crystal's structure and ground state.", "A real form can lie above another if it is made at high pressure or temperature. DFT can also misrank two forms, as r²SCAN puts rutile above anatase, and hcp Co above bcc.", "Tm is calculated as trivalent, with its 4f electrons held in the core, so their moment and levels are left out. Its PAW file is pslibrary's, regenerated with an added f projector that was set by agreement with VASP."], "caution": "Some of these results are doubtful; see the notes after them.", "structure": {"cell": {"a": 7.453, "c": 3.817}, "sites": [["Tm", "3f", 0.4054, 0, 0], ["Rh", "1a", 0, 0, 0], ["Rh", "2d", "1/3", "2/3", 0.5], ["In", "3g", 0.7404, 0, 0.5]], "relaxed_in": "r²SCAN", "starting_structure": "a measured one from the Crystallography Open Database"}, "values": {"sites": {"Tm": {"Vzz_1e21_V_per_m2": null}, "Rh1": {"Vzz_1e21_V_per_m2": 5.2, "asymmetry": 0.0}, "Rh2": {"Vzz_1e21_V_per_m2": 10.6, "asymmetry": 0.0}, "In": {"Vzz_1e21_V_per_m2": -3.07, "asymmetry": 0.17, "Vzz_axis": "at right angles to c", "isotope": "115In", "quadrupole_coupling_size_MHz": 57.3, "highest_NQR_line_MHz": 9.52}}}, "ground_state": {"method": "r²SCAN", "program": "our DFT code", "energy_above_hull_meV_per_atom": 8, "magnetic_order_without_4f_moments": "none"}, "notes_on_the_results": {"notes": ["In 10²¹ V/m², Vzz comes out as −4.36 (asymmetry 0.80) at Tm. That isn't given as a value, since the 4f electrons are frozen as a round shell, which leaves out their own gradient.", "By Löwdin's projections, In's p orbital along the axis of Vzz holds 0.74 electrons, and the two across it 0.76 each on average. These counts move charge from anions to cations, so they compare only between sites with like neighbours, and to about 0.03 electron. In our tests an imbalance of under 0.2 electron followed the gradient poorly.", "At Rh1 and Rh2, a coarser mesh of k-points may change the gradient by up to a quarter, or by 0.04 × 10²¹ V/m² where it is small.", "The remaining notes are on the crystal's structure and ground state.", "The crystal lies 8 meV per atom above another structure of this formula, one built by analogy with a form of LuRhIn, in space group Pnma."]}, "run_times": {"this_property": ["Our DFT code, r²SCAN single point with electric field gradients (9 atoms, 2,541 k-points): 20 s on 16 vCPUs (AMD EPYC).", "Our DFT code, r²SCAN single point with electric field gradients (9 atoms, 1,377 k-points): 42 s on 4 vCPUs (AMD EPYC).", "Our DFT code, r²SCAN single point (9 atoms, 637 k-points): 31 s on 4 vCPUs (AMD EPYC).", "Together these used 10 vCPU-minutes."]}}